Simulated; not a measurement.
{"material": "amorphous SiO₂/largely crystalline HfO₂ with an oxide layer of 75% Y and 25% Tl", "family": "dipole layers between amorphous silica and largely crystalline hafnia", "design": {"dopant": "Tl", "codopant": "Y", "share": 75}, "added_cations_1e14_per_cm2": {"Tl": 1.81, "Y": 5.44}, "method": "Learned potentials made this structure. NEP89 quenched the two films, and PET-MAD relaxed them, and then, with every mass set to 25 u, melted the middle of the stack at 5000 K, held it at 3200 K for 4.5 ps, cooled it to 1400 K in 9 ps and then to 100 K, and relaxed it. r²SCAN at 500 eV (PAW, Γ point, dipole correction) then relaxed it for up to 12 steps, towards 0.12 eV/Å. Atoms tagged 0 stayed where the potentials put them, and those tagged 2 moved as one body. The undoped stacks' and crystalline oxides' values were calculated beforehand in the DFT code, with the same PAW files. A threshold shift is the vacuum step of a blank, which is the same stack with a layer of HfO₂, less this stack's.", "check_against_measurements": "This method missed its check: for six elements, differences between mean shifts were 0.32 V off, where 0.25 was allowed and predicting no change gives 0.44. That supports a large change's direction, and not its size. The other quantities are unchecked. No measured shift was compared for Tl. Measured with Y alone, in other stacks: −0.14 V for 0.1 nm of its oxide, and −0.22 V for 0.7 nm (Zheng et al., IEEE Transactions on Electron Devices, 2022).", "limits": "There is no silicon channel, gate metal or fixed charge, and the layer was put at the interface by hand. The potentials have no explicit long-range electrostatics. PET-MAD's energies favour large dipoles more than r²SCAN's do, so it probably exaggerates differences between layers. The slab's free faces can set its gap. The melt's height is fixed by an assumed volume for each oxide, which the added thickness mostly repeats.", "note": "This is one small glass. Its step scatters from glass to glass by 0.6 to 1.2 V, depending on the layer, so only the mean of many is a prediction. A state's shares are as the DFT code divides it among the atoms, and another division would give other shares.", "zero_of_the_shifts": "The blank only adds HfO₂ to HfO₂, which should shift nothing, yet its vacuum step lies 0.26 ± 0.05 V from that of the stack with no layer, for an unknown cause. So the zero of these shifts is unsure by about that much, and those from the blank were mostly more negative than the measured ones.", "threshold_shift_of_all_cells_V": {"mean": -0.614, "standard_error": 0.071, "cells": 126, "mean_from_the_stack_with_no_layer": -0.345}, "r2SCAN": {"vacuum_step_hafnia_less_silica_eV": 0.113, "slab_gap_eV": 3.856, "highest_filled_state_shares": {"Si": 0.0, "O": 0.95, "Hf": 0.04, "Tl": 0.0, "Y": 0.0}, "lowest_empty_state_shares": {"Si": 0.05, "O": 0.4, "Hf": 0.01, "Tl": 0.4, "Y": 0.15}, "threshold_shift_V": -1.966, "largest_force_left_eV_per_angstrom": 0.101, "dopants": {"Tl": {"effective_coordination_number": 4.11, "oxygen_bond_angstrom": 2.751, "share_of_its_oxygens_on_Si": 0.56, "share_of_its_oxygens_on_Hf": 0.44}, "Y": {"effective_coordination_number": 5.06, "oxygen_bond_angstrom": 2.252, "share_of_its_oxygens_on_Si": 0.54, "share_of_its_oxygens_on_Hf": 0.54}}, "Si_O_Si_bridges": 40, "oxygens_on_one_Si": 16, "O_O_bonds": 0}, "structure_from_the_learned_potentials": {"cell_angstrom": [10.5, 10.5, 29.0], "elements": "Si Si Si O O O O O Si O O O O O O O O O Si O Si O O O Si O O O O O Si O Si O O Si Si O Si Si Si O O O Si O O O Si O O Si O Si Si O O O O O O O O Si O O O Si Si O Si Si Hf O O Hf Hf O Hf O O O O O O Hf O Hf O Hf Hf O O Hf Hf O O O O Hf O O Hf O O O O Hf Hf Hf O Hf O O O O O Hf O O O O O Hf O Hf Hf O Hf O O O Hf O Hf O O O O O Hf O O O Tl Y Y O Y O O Y O O Y O Y Tl O O O O", "tags": "101000110010010110110100101010110101100011110110011011010001100101011000122122212221121222221212122211121121112211112121112121221111222221211121111111111111111111", "positions_angstrom": [[5.303, 6.831, 10.815], [5.356, 6.507, 5.782], [5.682, 1.346, 9.032], [4.18, 5.397, 5.621], [1.628, 4.806, 5.549], [1.114, 8.47, 7.716], [4.86, 1.899, 10.334], [4.064, 7.177, 11.75], [8.049, 5.33, 5.993], [6.78, 2.412, 8.446], [8.2, 2.938, 14.06], [6.089, 2.103, 5.929], [2.906, 4.525, 7.845], [2.027, 4.825, 13.041], [0.042, 10.028, 5.917], [9.21, 3.414, 11.701], [3.346, 0.174, 11.779], [6.75, 5.894, 5.188], [3.475, 5.43, 9.13], [6.805, 6.955, 11.361], [1.043, 8.726, 6.123], [5.405, 8.124, 9.71], [2.514, 9.02, 5.564], [9.442, 9.755, 8.25], [0.747, 1.844, 9.368], [4.476, 9.098, 7.468], [0.744, 10.205, 12.553], [7.927, 3.803, 6.502], [10.275, 1.048, 10.389], [8.487, 1.21, 6.698], [9.96, 4.285, 10.572], [2.294, 1.503, 9.684], [0.017, 8.71, 8.873], [0.227, 5.544, 11.272], [3.513, 2.834, 5.908], [1.298, 5.175, 16.792], [9.609, 3.298, 13.31], [0.571, 7.324, 5.463], [4.574, 1.642, 6.281], [4.758, 7.742, 8.302], [7.937, 2.083, 15.436], [3.261, 1.922, 15.491], [6.478, 0.01, 9.36], [2.931, 2.628, 12.012], [0.358, 5.767, 5.902], [0.458, 3.403, 9.652], [0.702, 9.132, 10.269], [5.62, 6.753, 7.364], [9.351, 6.058, 8.428], [2.904, 4.794, 10.542], [8.929, 4.968, 9.515], [4.083, 9.208, 5.887], [5.032, 5.607, 9.719], [0.659, 5.659, 12.859], [9.804, 0.37, 7.121], [9.499, 7.481, 9.214], [4.896, 7.964, 5.162], [0.142, 5.61, 7.523], [4.504, 1.344, 7.886], [0.299, 2.309, 13.626], [4.555, 4.388, 13.048], [0.369, 1.413, 7.825], [4.37, 0.25, 5.463], [3.236, 4.273, 12.119], [9.456, 5.36, 5.167], [1.0, 7.205, 13.207], [3.315, 7.041, 8.468], [10.299, 10.208, 11.299], [3.393, 1.505, 10.891], [8.207, 6.273, 7.314], [3.06, 4.377, 6.221], [7.349, 2.369, 6.91], [9.347, 10.499, 16.59], [9.881, 5.264, 23.781], [6.384, 8.071, 23.837], [8.13, 10.268, 19.763], [1.134, 9.222, 23.406], [9.883, 0.014, 23.783], [8.131, 3.971, 23.41], [4.741, 3.62, 17.802], [1.133, 7.752, 22.015], [1.131, 5.228, 21.823], [2.881, 5.264, 23.777], [2.802, 3.815, 19.586], [0.523, 6.176, 15.798], [2.883, 1.388, 22.307], [2.904, 9.121, 19.909], [8.134, 9.221, 23.41], [6.379, 2.821, 23.838], [6.382, 1.385, 22.312], [1.132, 3.972, 23.405], [8.13, 2.5, 22.024], [6.273, 3.841, 19.869], [2.883, 6.638, 22.307], [8.077, 4.995, 19.71], [4.641, 10.477, 21.825], [6.472, 9.158, 19.843], [2.883, 8.074, 23.833], [4.638, 5.228, 21.825], [4.633, 3.972, 23.408], [0.728, 3.841, 17.669], [2.86, 6.342, 20.178], [1.13, 10.256, 19.677], [8.133, 7.751, 22.021], [9.818, 9.078, 20.03], [1.257, 6.183, 18.171], [8.132, 5.225, 21.827], [2.992, 7.69, 18.411], [1.375, 8.007, 15.162], [9.755, 2.485, 18.433], [4.635, 7.752, 22.019], [9.88, 1.386, 22.31], [4.591, 6.32, 18.196], [9.921, 3.86, 19.95], [2.608, 9.3, 14.128], [6.416, 6.326, 20.169], [8.132, 10.476, 21.828], [6.335, 2.434, 18.371], [6.382, 5.262, 23.784], [9.874, 1.173, 20.157], [8.299, 6.377, 18.227], [9.966, 4.882, 13.654], [1.131, 10.477, 21.823], [9.931, 7.633, 18.618], [9.886, 8.073, 23.833], [4.642, 10.269, 19.649], [4.636, 9.222, 23.408], [1.13, 2.501, 22.016], [1.162, 4.923, 19.804], [8.13, 1.034, 18.182], [6.4, 1.178, 20.141], [9.966, 6.378, 20.199], [6.384, 6.635, 22.311], [4.633, 2.502, 22.018], [9.882, 6.637, 22.309], [6.383, 0.012, 23.786], [2.884, 0.014, 23.776], [9.358, 2.14, 16.303], [2.88, 2.824, 23.831], [1.08, 8.738, 18.233], [4.561, 4.946, 19.618], [2.767, 1.105, 19.973], [9.883, 2.823, 23.835], [4.627, 8.919, 18.076], [6.856, 5.652, 13.475], [2.85, 2.293, 17.936], [2.042, 1.073, 13.764], [8.075, 3.604, 18.207], [2.467, 8.669, 12.086], [8.841, 9.618, 11.462], [6.545, 2.617, 16.089], [7.53, 8.844, 10.071], [8.534, 9.014, 17.798], [7.902, 0.446, 15.289], [4.45, 3.675, 15.442], [2.705, 4.634, 16.27], [6.41, 7.586, 18.381], [4.808, 9.938, 15.701], [2.821, 7.752, 16.408], [0.084, 9.42, 15.566], [0.646, 0.922, 17.929], [4.742, 1.06, 18.1]]}, "structure_after_r2SCAN": {"cell_angstrom": [10.5, 10.5, 29.0], "elements": "Si Si Si O O O O O Si O O O O O O O O O Si O Si O O O Si O O O O O Si O Si O O Si Si O Si Si Si O O O Si O O O Si O O Si O Si Si O O O O O O O O Si O O O Si Si O Si Si Hf O O Hf Hf O Hf O O O O O O Hf O Hf O Hf Hf O O Hf Hf O O O O Hf O O Hf O O O O Hf Hf Hf O Hf O O O O O Hf O O O O O Hf O Hf Hf O Hf O O O Hf O Hf O O O O O Hf O O O Tl Y Y O Y O O Y O O Y O Y Tl O O O O", "tags": "101000110010010110110100101010110101100011110110011011010001100101011000122122212221121222221212122211121121112211112121112121221111222221211121111111111111111111", "positions_angstrom": [[5.294, 6.829, 10.834], [5.356, 6.507, 5.782], [5.664, 1.382, 9.052], [4.18, 5.397, 5.621], [1.628, 4.806, 5.549], [1.114, 8.47, 7.716], [4.838, 2.013, 10.309], [4.045, 7.216, 11.733], [8.049, 5.33, 5.993], [6.78, 2.412, 8.446], [8.045, 3.164, 13.897], [6.089, 2.103, 5.929], [2.906, 4.525, 7.845], [1.938, 4.899, 12.997], [0.042, 10.028, 5.917], [9.225, 3.425, 11.624], [3.388, 0.243, 11.731], [6.75, 5.894, 5.188], [3.464, 5.448, 9.126], [6.798, 6.981, 11.373], [1.043, 8.726, 6.123], [5.399, 8.112, 9.706], [2.514, 9.02, 5.564], [9.442, 9.755, 8.25], [0.743, 1.874, 9.351], [4.476, 9.098, 7.468], [0.749, 10.311, 12.491], [7.927, 3.803, 6.502], [10.242, 1.086, 10.343], [8.487, 1.21, 6.698], [9.961, 4.309, 10.516], [2.286, 1.542, 9.667], [0.017, 8.71, 8.873], [0.205, 5.6, 11.176], [3.513, 2.834, 5.908], [1.092, 5.462, 16.657], [9.526, 3.408, 13.245], [0.571, 7.324, 5.463], [4.574, 1.642, 6.281], [4.758, 7.742, 8.302], [7.741, 2.359, 15.301], [3.119, 2.166, 15.405], [6.426, 0.034, 9.415], [2.873, 2.706, 11.982], [0.358, 5.767, 5.902], [0.462, 3.44, 9.589], [0.702, 9.171, 10.249], [5.62, 6.753, 7.364], [9.351, 6.058, 8.428], [2.84, 4.86, 10.517], [8.893, 4.956, 9.476], [4.083, 9.208, 5.887], [5.016, 5.604, 9.73], [0.601, 5.774, 12.769], [9.804, 0.37, 7.121], [9.51, 7.477, 9.211], [4.896, 7.964, 5.162], [0.142, 5.61, 7.523], [4.504, 1.344, 7.886], [0.178, 2.409, 13.649], [4.473, 4.513, 13.011], [0.369, 1.413, 7.825], [4.37, 0.25, 5.463], [3.164, 4.355, 12.092], [9.456, 5.36, 5.167], [0.943, 7.326, 13.072], [3.315, 7.041, 8.468], [10.29, 10.255, 11.261], [3.383, 1.585, 10.878], [8.207, 6.273, 7.314], [3.06, 4.377, 6.221], [7.349, 2.369, 6.91], [9.233, 10.826, 16.47], [9.648, 5.658, 23.617], [6.151, 8.465, 23.672], [7.904, 10.643, 19.609], [0.901, 9.616, 23.242], [9.65, 0.408, 23.618], [7.898, 4.365, 23.246], [4.553, 3.977, 17.657], [0.9, 8.146, 21.851], [0.898, 5.622, 21.659], [2.648, 5.658, 23.613], [2.598, 4.199, 19.439], [0.31, 6.41, 15.617], [2.65, 1.782, 22.143], [2.676, 9.493, 19.779], [7.901, 9.615, 23.246], [6.146, 3.215, 23.673], [6.148, 1.779, 22.148], [0.899, 4.366, 23.241], [7.897, 2.894, 21.86], [6.065, 4.211, 19.735], [2.65, 7.032, 22.143], [7.854, 5.375, 19.552], [4.408, 10.871, 21.66], [6.242, 9.536, 19.662], [2.65, 8.468, 23.668], [4.405, 5.622, 21.661], [4.4, 4.366, 23.243], [0.525, 4.131, 17.527], [2.624, 6.721, 20.012], [0.904, 10.607, 19.529], [7.9, 8.145, 21.857], [9.586, 9.445, 19.88], [1.014, 6.494, 18.006], [7.898, 5.619, 21.663], [2.769, 8.028, 18.288], [1.19, 8.242, 15.032], [9.512, 2.845, 18.283], [4.402, 8.146, 21.855], [9.647, 1.78, 22.146], [4.386, 6.678, 18.046], [9.69, 4.232, 19.789], [2.546, 9.455, 14.069], [6.192, 6.709, 20.0], [7.899, 10.87, 21.663], [6.132, 2.79, 18.248], [6.149, 5.656, 23.62], [9.64, 1.55, 19.995], [8.076, 6.748, 18.059], [9.868, 5.013, 13.53], [0.898, 10.871, 21.659], [9.705, 7.998, 18.472], [9.652, 8.467, 23.669], [4.408, 10.63, 19.495], [4.403, 9.616, 23.244], [0.897, 2.895, 21.852], [0.936, 5.273, 19.661], [7.888, 1.398, 18.02], [6.175, 1.554, 19.987], [9.74, 6.749, 20.038], [6.151, 7.029, 22.147], [4.4, 2.896, 21.854], [9.649, 7.031, 22.145], [6.15, 0.406, 23.622], [2.651, 0.408, 23.612], [9.141, 2.493, 16.165], [2.647, 3.218, 23.667], [0.871, 9.069, 18.097], [4.359, 5.317, 19.474], [2.514, 1.484, 19.773], [9.65, 3.217, 23.67], [4.37, 9.278, 17.923], [7.046, 5.812, 13.574], [2.647, 2.686, 17.791], [1.946, 1.193, 13.761], [7.85, 3.98, 18.049], [2.509, 8.779, 12.063], [8.85, 9.634, 11.451], [6.344, 2.92, 15.918], [7.492, 8.871, 10.124], [8.34, 9.381, 17.64], [7.748, 0.731, 15.159], [4.27, 3.958, 15.315], [2.499, 4.883, 16.166], [6.183, 7.963, 18.207], [4.762, 10.443, 15.662], [2.571, 7.946, 16.298], [-0.053, 9.722, 15.412], [0.344, 1.209, 17.751], [4.542, 1.416, 17.941]]}, "run_times": ["melt and quench of 2 cells with the learned potential PET-MAD, 64 runs (162 atoms): 1,993 to 5,493 s each on 4 vCPUs (AMD EPYC, Intel Xeon).", "r²SCAN relaxation, 126 runs (162 atoms): 98 to 1,571 s each on 16 vCPUs (AMD EPYC, Intel Xeon).", "HSE06 single point, 3 runs (162 atoms): 834 to 1,563 s each on 16 vCPUs (Intel Xeon)."]}